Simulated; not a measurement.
{"material": "amorphous Al₄₆Hf₁₉La₁₈Zr₁₇ oxide", "family": "amorphous high-κ oxides", "design": {"base": "Al", "second": "Hf", "second_percent": 19, "third": "Zr", "third_percent": 17, "fourth": "La", "fourth_percent": 18, "nitrogen": 0}, "nominal_atomic_percent": {"Al": 17.16, "Hf": 7.09, "La": 6.72, "O": 62.69, "Zr": 6.34}, "method": "One cell of this glass, which learned potentials quenched from the melt and DFT then relaxed. One cell's values scatter about the glass's. Springs kept the hot anions from pairing. So fast a quench leaves more disorder than a real glass has, and the composition may really crystallise or unmix. VASP then calculated the cells in r²SCAN+rVV10 at one k-point, without spin. A cell counts as relaxed if no force is over 0.15 eV/Å. A learned potential proposes how the ions follow a strain or a field, and directions in which it slides are pinned. That can leave one cell's modulus a fifth too high. The moduli are Voigt's averages, an upper bound. Neighbours are counted within 1.32 times the cation's usual distance to its three nearest anions, and their means are over the cations. The mean bond length averages each kind of bond's median. The formation energy is from the elements' crystals and molecules, whose runs had their own cutoff and k-meshes, with no correction. The electrons' responses are plain r²SCAN's. The spectrum is of independent electrons on a finer mesh, with the empty bands raised by HSE06's shift. Tauc's line is fitted where α is 30,000 to 200,000 per cm, and no gap is given where it ends well below the cells' lowest transitions. The index is at 633 nm, from ε∞ in a finite field, with that spectrum's dispersion.", "check_against_measurements": {"summary": "Against measurements on dense films and bulk glasses of oxides and oxynitrides, this method's mean error, and its root-mean-square error in a change, were: density 1% low and 5% (45 cases); Young's modulus 18% low and 21% (29 cases); index 1% high and 3% (34 cases); dielectric constant κ 3% low and 37% (76 cases); Tauc gap 13% low and 23% (31 cases, and 1 with no value). Over amorphous materials of all sorts, they were 1% high and 2% for 50 bond lengths, and 1% high and 13% for 53 coordination numbers. No formation energy or thermal conductivity was compared.", "properties": {"density": {"bar": "met", "least_change_taken_as_resolved": "12%"}, "Young's modulus": {"bar": "missed, with an error in a change of 21% (23% among films), against a bar of 11% and 64% for predicting no change", "least_change_taken_as_resolved": "26%"}, "refractive index": {"bar": "missed, with an error in a change of 4.1% among films, against a bar of 3.5% and 19% for predicting no change", "least_change_taken_as_resolved": "7%"}, "dielectric constant κ": {"bar": "missed, with an error in a change of 37% (45% among films), against a bar of 15% and 90% for predicting no change", "least_change_taken_as_resolved": "57%"}, "Tauc gap": {"bar": "missed, with an error in a change of 23%, against a bar of 9% and 39% for predicting no change", "least_change_taken_as_resolved": "26%"}, "mean bond length": {"bar": "missed, with an error in a change of 2.7% among films, against a bar of 2% and 22% for predicting no change", "least_change_taken_as_resolved": "4%"}, "mean coordination number": {"bar": "missed, with an error in a change of 13% (15% among films), against a bar of 10% and 69% for predicting no change", "least_change_taken_as_resolved": "17%"}}}, "atoms_in_the_cell": {"Al": 17, "Hf": 7, "La": 7, "O": 62, "Zr": 6}, "density_g_per_cm3": 5.581, "youngs_modulus_gpa": 120.602, "mean_coordination": 5.676, "mean_bond_length_angstrom": 2.104, "formation_energy_ev_per_atom": -3.508, "bulk_modulus_gpa": 109.402, "shear_modulus_gpa": 45.812, "failures": [], "structure_from_the_learned_potential": {"cubic_cell_side_angstrom": 10.8, "positions_angstrom": {"Al": [[2.189, 6.571, 8.553], [8.724, 5.017, 10.546], [2.016, 10.275, 9.86], [7.14, 4.682, 1.886], [8.029, 3.629, 4.582], [3.706, 10.258, 1.274], [0.147, 9.007, 7.89], [4.126, 7.813, 10.029], [10.238, 3.852, 2.083], [0.262, 2.759, 9.465], [4.104, 7.345, 2.425], [9.846, 0.224, 10.091], [1.59, 1.832, 1.023], [1.414, 5.54, 3.13], [3.346, 4.094, 7.453], [6.49, 7.451, 0.5], [7.538, 10.3, 0.827]], "Hf": [[0.547, 8.034, 5.019], [1.959, 0.747, 7.086], [0.338, 9.796, 1.988], [5.491, 2.045, 2.287], [9.424, 10.686, 5.295], [7.525, 9.165, 8.334], [4.485, 8.557, 6.567]], "La": [[0.472, 3.86, 5.88], [6.153, 0.778, 5.61], [3.471, 4.456, 0.407], [6.038, 5.764, 8.087], [5.133, 0.854, 9.257], [7.198, 8.333, 4.043], [8.385, 2.829, 7.82]], "O": [[8.676, 3.955, 1.22], [9.451, 1.851, 9.652], [0.639, 7.337, 8.954], [5.264, 9.424, 4.861], [1.947, 0.955, 4.828], [0.758, 0.67, 10.398], [1.676, 3.071, 10.525], [9.515, 6.615, 10.382], [4.435, 0.944, 3.724], [9.523, 4.818, 6.789], [4.245, 4.155, 8.977], [7.967, 10.077, 6.587], [3.619, 9.494, 10.443], [9.503, 8.717, 4.582], [5.638, 9.711, 7.778], [7.307, 5.957, 0.717], [2.873, 2.734, 6.4], [7.275, 10.409, 9.915], [4.356, 5.059, 6.403], [10.293, 0.306, 3.453], [7.787, 10.699, 3.898], [1.881, 5.125, 7.629], [6.34, 1.82, 7.642], [0.272, 10.222, 6.396], [5.916, 7.158, 6.097], [9.595, 3.477, 3.697], [4.757, 7.114, 0.796], [6.009, 7.818, 9.63], [0.442, 5.219, 1.673], [7.376, 5.061, 3.578], [10.77, 2.236, 1.709], [0.584, 6.174, 4.504], [2.758, 6.281, 2.391], [7.759, 4.729, 9.099], [1.666, 3.958, 3.848], [2.906, 0.897, 8.914], [7.012, 8.783, 1.51], [6.995, 4.193, 5.937], [7.119, 2.422, 3.578], [10.242, 4.388, 9.502], [4.81, 0.73, 0.882], [10.582, 7.909, 1.997], [9.636, 9.703, 8.892], [3.906, 9.089, 2.537], [3.064, 2.609, 1.971], [1.108, 9.035, 0.18], [5.713, 3.785, 1.333], [1.398, 9.266, 3.618], [3.664, 10.634, 6.354], [8.819, 1.912, 5.581], [2.597, 6.546, 10.303], [7.205, 1.093, 1.493], [0.55, 2.225, 7.743], [2.136, 0.19, 1.667], [4.754, 3.583, 3.948], [10.572, 7.628, 6.82], [2.707, 8.314, 5.543], [5.357, 6.761, 3.455], [9.333, 10.537, 0.978], [8.088, 7.282, 7.994], [3.74, 7.436, 8.261], [1.698, 9.692, 8.258]], "Zr": [[0.515, 7.062, 0.348], [9.748, 6.187, 8.209], [3.15, 10.084, 4.351], [5.556, 5.239, 4.832], [8.828, 1.445, 2.717], [3.022, 2.541, 4.114]]}}, "structure_relaxed_by_dft": {"cubic_cell_side_angstrom": 10.788, "positions_angstrom": {"Al": [[2.189, 6.561, 8.544], [8.731, 4.969, 10.515], [1.995, 10.303, 9.871], [7.135, 4.703, 1.882], [8.018, 3.648, 4.599], [3.712, 10.26, 1.258], [0.172, 8.965, 7.892], [4.122, 7.81, 10.009], [10.229, 3.858, 2.077], [0.25, 2.656, 9.477], [4.107, 7.354, 2.408], [9.792, 0.184, 10.076], [1.598, 1.865, 1.042], [1.414, 5.545, 3.128], [3.313, 4.111, 7.438], [6.49, 7.449, 0.495], [7.52, 10.304, 0.855]], "Hf": [[0.58, 8.031, 5.017], [1.95, 0.732, 7.089], [0.325, 9.792, 1.996], [5.489, 2.062, 2.296], [9.428, 10.657, 5.3], [7.531, 9.128, 8.328], [4.48, 8.55, 6.562]], "La": [[0.447, 3.812, 5.848], [6.155, 0.769, 5.606], [3.457, 4.46, 0.414], [6.032, 5.733, 8.064], [5.135, 0.8, 9.237], [7.207, 8.324, 4.05], [8.386, 2.816, 7.824]], "O": [[8.665, 3.951, 1.225], [9.369, 1.806, 9.642], [0.651, 7.349, 8.941], [5.253, 9.404, 4.853], [1.941, 0.952, 4.835], [0.709, 0.734, 10.319], [1.67, 3.084, 10.519], [9.543, 6.555, 10.348], [4.422, 0.945, 3.712], [9.5, 4.806, 6.744], [4.201, 4.223, 8.971], [7.957, 10.04, 6.567], [3.606, 9.487, 10.425], [9.517, 8.712, 4.575], [5.641, 9.695, 7.768], [7.328, 5.97, 0.712], [2.861, 2.733, 6.404], [7.295, 10.371, 9.92], [4.321, 5.065, 6.38], [10.287, 0.31, 3.465], [7.789, 10.686, 3.901], [1.836, 5.13, 7.609], [6.326, 1.817, 7.636], [0.296, 10.168, 6.378], [5.913, 7.151, 6.083], [9.581, 3.495, 3.694], [4.756, 7.105, 0.779], [6.017, 7.816, 9.606], [0.458, 5.211, 1.664], [7.368, 5.066, 3.582], [10.764, 2.236, 1.725], [0.586, 6.165, 4.505], [2.736, 6.32, 2.382], [7.713, 4.679, 9.109], [1.675, 3.96, 3.834], [2.906, 0.913, 8.92], [6.989, 8.781, 1.524], [6.974, 4.205, 5.949], [7.105, 2.43, 3.605], [10.198, 4.3, 9.458], [4.831, 0.733, 0.878], [10.574, 7.899, 2.005], [9.623, 9.654, 8.868], [3.895, 9.095, 2.524], [3.073, 2.605, 1.977], [1.061, 9.068, 0.164], [5.707, 3.803, 1.335], [1.416, 9.268, 3.604], [3.668, 10.615, 6.355], [8.831, 1.915, 5.552], [2.584, 6.568, 10.301], [7.21, 1.117, 1.511], [0.517, 2.172, 7.723], [2.125, 0.198, 1.588], [4.76, 3.573, 3.949], [10.58, 7.597, 6.807], [2.695, 8.315, 5.553], [5.353, 6.757, 3.433], [9.319, 10.51, 0.989], [8.104, 7.252, 7.986], [3.738, 7.426, 8.249], [1.698, 9.704, 8.264]], "Zr": [[0.524, 7.068, 0.35], [9.766, 6.164, 8.18], [3.156, 10.081, 4.346], [5.549, 5.247, 4.824], [8.822, 1.465, 2.75], [3.03, 2.546, 4.14]]}}, "run_times": ["melt and quench on the learned potential PET-MAD-S 1.6 (with VASP's single points, to correct its pressure), 6 runs (99 to 102 atoms): 6,356 to 7,311 s each on 4 vCPUs (AMD EPYC).", "r²SCAN+rVV10 relaxation in VASP, 6 runs (99 to 102 atoms): 374 to 1,374 s each on 16 vCPUs (AMD EPYC, Intel Xeon).", "r²SCAN response to a field in VASP, 4 runs (99 to 102 atoms): 1,603 to 2,340 s each on 16 vCPUs (AMD EPYC, Intel Xeon).", "r²SCAN+rVV10 force constants in VASP, 4 runs (99 to 102 atoms): 609 to 1,028 s each on 16 vCPUs (AMD EPYC, Intel Xeon).", "r²SCAN+rVV10 elastic constants in VASP, 6 runs (99 to 102 atoms): 1,044 to 1,789 s each on 16 vCPUs (AMD EPYC, Intel Xeon).", "HSE06 levels in VASP, 4 runs (99 to 102 atoms): 236 to 332 s each on 16 vCPUs (AMD EPYC).", "r²SCAN optical spectrum in VASP, 4 runs (99 to 102 atoms): 750 to 1,381 s each on 16 vCPUs (AMD EPYC, Intel Xeon)."]}